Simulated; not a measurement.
{"formula": "Cs2Na3I5", "space_group": "C2/m", "property": "electric field gradients and quadrupole couplings", "method": {"name": "r²SCAN+rVV10", "program": "dft", "known_error": "In our tests on 74 crystals, 83 quadrupole couplings of various elements lay typically 10% from the measured ones, and within 25% four times in five, though small ones can be far off."}, "notes": ["The gradients are for atoms at rest. Vzz is the tensor's principal value of largest size. A coupling is the size of eQVzz/h, for the isotope's tabulated quadrupole moment Q (Stone, IAEA, INDC(NDS)-0833, 2021). A site's number counts its element's sites in the structure's order.", "Spin–orbit coupling is left out, which can move the gradients at and beside I. In our tests it moved some heavy elements' by next to nothing, and Bi's in Bi₂Se₃ by over half.", "The remaining notes are on the crystal's structure and ground state.", "The gap of a halide in r²SCAN+rVV10 is typically 25 to 35% too narrow, by our tests.", "With spin–orbit coupling a gap in r²SCAN+rVV10 is usually too narrow, so it needn't be nearer the real one than the gap without."], "caution": "Some of these results are doubtful; see the notes after them.", "structure": {"cell": {"a": 17.171, "b": 4.889, "c": 12.235, "beta": 124.85}, "sites": [["Cs", "4i", 0.1732, 0, 0.7684], ["Na", "2a", 0, 0, 0], ["Na", "4i", 0.3852, 0, 0.6231], ["I", "2d", 0, 0.5, 0.5], ["I", "4i", 0.1902, 0, 0.3123], ["I", "4i", 0.4197, 0, 0.0864]], "relaxed_in": "r²SCAN+rVV10", "starting_structure": "a calculated one from the Alexandria database"}, "values": {"sites": {"Cs": {"Vzz_1e21_V_per_m2": -1.71, "asymmetry": 0.06, "isotope": "133Cs", "quadrupole_coupling_size_MHz": 0.142, "highest_NQR_line_MHz": 0.03}, "Na1": {"Vzz_1e21_V_per_m2": -0.23, "asymmetry": 0.9, "isotope": "23Na", "quadrupole_coupling_size_MHz": 0.579, "highest_NQR_line_MHz": 0.326}, "Na2": {"Vzz_1e21_V_per_m2": -0.25, "asymmetry": 0.2, "isotope": "23Na", "quadrupole_coupling_size_MHz": 0.626, "highest_NQR_line_MHz": 0.315}, "I1": {"Vzz_1e21_V_per_m2": 8.51, "asymmetry": 0.59, "Vzz_axis": "towards a neighbouring Na", "isotope": "127I", "quadrupole_coupling_size_MHz": 142, "highest_NQR_line_MHz": 40.1}, "I2": {"Vzz_1e21_V_per_m2": 1.05, "asymmetry": 0.78, "Vzz_axis": "at 67° to its shortest bond (to Na)", "isotope": "127I", "quadrupole_coupling_size_MHz": 17.5, "highest_NQR_line_MHz": 4.8}, "I3": {"Vzz_1e21_V_per_m2": -2.91, "asymmetry": 0.77, "Vzz_axis": "at 67° to its shortest bond (to Na)", "isotope": "127I", "quadrupole_coupling_size_MHz": 48.5, "highest_NQR_line_MHz": 13.3}}}, "ground_state": {"method": "r²SCAN+rVV10", "program": "dft", "energy_above_hull_meV_per_atom": 33, "magnetic_order": "none"}, "notes_on_the_results": {"notes": ["By Löwdin's projections, I1's p orbital along the axis of Vzz holds 1.85 electrons, and the two across it 1.82 each on average; I2's p orbital along the axis of Vzz holds 1.88 electrons, and the two across it 1.87 each on average; I3's p orbital along the axis of Vzz holds 1.85 electrons, and the two across it 1.85 each on average. These counts move charge from anions to cations, so they compare only between sites with like neighbours, and to about 0.03 electron. In our tests an imbalance of under 0.2 electron followed the gradient poorly.", "Where the asymmetry is near 1, Vzz's sign and axis say little.", "The remaining notes are on the crystal's structure and ground state.", "Learned potentials relaxed some other structures of this formula and put them higher, and DFT didn't calculate them, so one may still be lower."]}, "run_times": {"this_property": ["r²SCAN+rVV10 single point with electric field gradients (10 atoms, 108 k-points): 16 s on 16 vCPUs (Intel Xeon).", "r²SCAN+rVV10 single point (10 atoms, 108 k-points): 22 s on 16 vCPUs (Intel Xeon).", "Together these used 10 vCPU-minutes."]}}